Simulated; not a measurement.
{"formula": "Ca2Pt7", "space_group": "R-3m", "property": "orbital make-up of the electronic states", "method": {"name": "r²SCAN, with Löwdin's projections of the states", "program": "our DFT code", "known_error": "In our tests on 61 crystals, our DFT code and VASP agreed within 0.05 eV on a centre and 1 point on a share nine times in ten, but another choice of orbitals often changes a share by 10 to 60% of itself, and typically moves a centre by 0.1 eV, or by 0.3 for an early metal's d and 0.7 for a metal's p."}, "notes": ["Our DFT code projects the states on free atoms' orbitals, made orthogonal by Löwdin's method, and our own script averages over energy, so counts and shares are approximate.", "A shell's centre is the mean energy of the middle 80% of its filled states, over all its element's atoms, and its marks are the means around their 10% and 90% points. Its count includes its share of the bonds, so a formally empty shell has one too.", "Energies are from the Fermi level, and states are counted down to −12 eV. A shell may have gaps between its marks, so its centre is a mean and needn't be a level. Weight in a distant band can pull a mark far out, and the centre too.", "Densities of states are of both spins, and are converged to about 5%, except beside narrow peaks and in dips. Those at the Fermi level are averaged over about 0.1 eV, so beside a steep edge they take in its tail.", "The rest of the states lies in shells that aren't named, such as most elements' outer s, or in no orbital, as between the atoms. Most metals' empty p shells aren't projected on, so their neighbours' counts and shares take in part of that weight.", "The empty d shell of Ca is projected on for the shares, and not for the counts.", "The d shell of Ca is wide enough to take in part of the neighbours' states, so its weight at the Fermi level can be too high.", "These states are calculated without spin–orbit coupling, which would split Pt 5d."], "structure": {"cell": {"a": 5.37, "c": 39.549}, "sites": [["Ca", "6c", 0, 0, 0.3514], ["Ca", "6c", 0, 0, 0.4498], ["Pt", "3a", 0, 0, 0], ["Pt", "6c", 0, 0, 0.1116], ["Pt", "6c", 0, 0, 0.2227], ["Pt", "9d", 0.5, 0, 0.5], ["Pt", "18h", 0.1654, 0.8346, 0.7218]], "relaxed_in": "r²SCAN", "starting_structure": "a calculated one from the Alexandria database"}, "values": {"filled_shells": {"Pt 5d": {"electrons_per_atom": 9.1, "centre_eV": -3.29, "lower_mark_eV": -5.6, "upper_mark_eV": -1.1}}, "states_at_the_fermi_level_per_eV_per_atom": 0.45, "mean_states_per_eV_per_atom_in_ranges_from_the_fermi_level": {"−1.5 to 0 eV": 0.95, "−0.3 to 0 eV": 0.49, "0 to 0.3 eV": 0.61, "0 to 1.5 eV": 0.44}, "shares_at_the_fermi_level_percent": {"Pt 5d": 78, "Ca 3d": 5, "the rest": 18}, "states_at_the_fermi_level_per_eV_per_atom_of_its_element": {"Ca 3d": 0.092, "Pt 5d": 0.45}}, "ground_state": {"method": "r²SCAN", "program": "our DFT code", "energy_above_hull_meV_per_atom": 0, "magnetic_order": "none"}, "notes_on_the_results": {"notes": ["Within 1.5 eV of the Fermi level the density of states, per eV and atom and averaged over about 0.1 eV, is highest (1.63) at −1.30 eV. Within 1.5 eV of the Fermi level it is lowest (0.25) at +0.90 eV."]}, "run_times": {"this_property": ["Our DFT code, r²SCAN single point with density of states, 2 runs (18 atoms, 8×8×8 k-mesh, 14×14×14 k-mesh for the density of states): 69 s to 2.2 min each on 16 vCPUs.", "Of these, the runs added for the analysis of the shells (methods run: r²SCAN) used 18 vCPU-minutes.", "Of these, the runs added for the analysis of the Fermi level (methods run: r²SCAN) used 36 vCPU-minutes.", "A calculation may also rest on runs that weren't added for it."]}}